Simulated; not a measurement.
{"formula": "Fe(SCN)2", "space_group": "C2/m", "property": "dielectric response", "method": {"name": "r²SCAN+rVV10 finite displacements for the vibrations and the Born charges, by forces and Berry phases, and HSE06 perturbation theory for the electronic permittivity, at 0 K, in its magnetic order and averaged over that order's domains", "program": "dft", "known_error": "In our tests of this method on magnetic insulators in which HSE06 gave a value, most of them with a U, the electronic permittivity was typically 5% from the measured one (12 crystals, whose mean errors reached 10%), and the static one typically 7% (15, many measured at room temperature, whose mean errors reached 21%), but no tested crystal was made of layers or chains."}, "notes": ["Perturbation theory here doesn't take r²SCAN with spin, so the electronic permittivity is HSE06's, on the same structure.", "The indices and the reflectance, at normal incidence, hold well below the gap and above the vibrations, and the polarisability is by Clausius and Mossotti's relation. A single permittivity is a mean over directions, and the single index and the reflectance follow from the mean electronic permittivity. The principal indices are listed lowest first, and the birefringence is their spread.", "Tensors have x along a and y in the plane of a and b, and a Born tensor is that of the atom at its site's listed position, with a row for each direction of the field.", "The listed frequencies are harmonic, at Γ and transverse, with each degenerate set given once. Stability away from Γ wasn't calculated.", "The remaining notes are on the crystal's structure and ground state.", "Without a U, the gap in r²SCAN+rVV10 of a compound with moments on an open d shell can be several times too narrow.", "r²SCAN+rVV10 can choose the wrong magnetic order, or give one to a crystal that really has none."], "caution": "Some of these results are doubtful; see the notes after them.", "structure": {"cell": {"a": 10.538, "b": 3.7, "c": 6.096, "beta": 104.9}, "sites": [["Fe", "2a", 0, 0, 0], ["C", "4i", 0.2387, 0, 0.7837], ["N", "4i", 0.1373, 0, 0.8283], ["S", "4i", 0.3826, 0, 0.7266]], "relaxed_in": "r²SCAN+rVV10", "starting_structure": "a measured one from the Crystallography Open Database"}, "values": {"static_permittivity": 6.36, "electronic_permittivity": 4.02, "ionic_permittivity": 2.34, "refractive_index": 2.0, "principal_refractive_indices": [1.736, 1.832, 2.385], "birefringence": 0.649, "reflectance_below_the_gap": 0.112, "electronic_polarisability_Å3_per_formula_unit": 13.8, "static_permittivity_tensor": [[8.31, 0, 0.97], [0, 6.92, 0], [0.97, 0, 3.86]], "electronic_permittivity_tensor": [[5.67, 0, -0.18], [0, 3.35, 0], [-0.18, 0, 3.03]], "born_charges_e": [{"site": "Fe", "mean": 2.04, "tensor": [[2.18, 0, 1.16], [0, 2.59, 0], [0.26, 0, 1.35]]}, {"site": "C", "mean": 0.86, "tensor": [[2.54, 0, -0.63], [0, -0.03, 0], [0, 0, 0.07]]}, {"site": "N", "mean": -0.98, "tensor": [[-2.02, 0, 0.38], [0, -0.43, 0], [-0.05, 0, -0.5]]}, {"site": "S", "mean": -0.9, "tensor": [[-1.61, 0, -0.33], [0, -0.84, 0], [-0.08, 0, -0.25]]}], "infrared_active_frequencies_cm-1": [143, 162, 210, 213, 310, 446, 461, 809, 2152], "permittivity_that_each_adds": [1.16, 0.95, 0.02, 0.02, 0.11, 0.01, 0.01, 0.01, 0.05], "other_optical_frequencies_cm-1": [131, 164, 176, 184, 246, 440, 470, 812, 2150], "highest_polar_longitudinal_frequency_cm-1": 2183}, "ground_state": {"method": "r²SCAN+rVV10", "program": "dft", "energy_above_hull_meV_per_atom": 365, "magnetic_order": "antiferromagnetic"}, "notes_on_the_results": {"notes": ["Light that passes straight through the layers has indices of 1.832 and 2.380, which differ by 0.548.", "For a field straight across the layers the static permittivity is 3.86. Of the 2.34 that the ions add to the mean permittivity, 1.16 comes from the vibration at 143 cm⁻¹ (kinetic energy 64% Fe and 30% S) and 0.95 from that at 162 cm⁻¹ (67% Fe and 15% S). The polar vibrations' mean frequency, weighted by what each adds and taken over inverse squares, is 157 cm⁻¹.", "The lowest optical vibration's kinetic energy is 85% S and 11% C, and the highest one's 60% C and 40% N.", "Where the gap without exact exchange is narrow or closed, as it is here, HSE06's electronic permittivity can be far off.", "The structure's symmetry forbids piezoelectricity.", "For comparison, the crystal was relaxed again and calculated wholly in PBEsol, with a U of 3.5 eV on Fe, without dispersion forces. Its volume there is 8.7% larger. Its gap on the k-mesh is then 2.03 eV. That gives a mean electronic permittivity of 4.19 and a static one of 6.90, with the lowest vibration at 117 cm⁻¹. That relaxation, and any run in PBEsol with phonons or Berry phases, count in this record's times, but not in its values.", "The remaining notes are on the crystal's structure and ground state.", "In its magnetic order, a distortion shifts atoms by up to 0.01 Å, which is averaged out in the structure that is given."]}, "run_times": {"this_property": ["r²SCAN+rVV10 finite-difference Γ-point phonons with their ground state (14 atoms, 120 k-points, spin-polarised): 7.6 min on 16 vCPUs (AMD EPYC).", "r²SCAN+rVV10 single point with Berry-phase polarisation, 22 runs (14 atoms, 252 k-points, spin-polarised): 23 to 81 s each on 16 vCPUs, summing to 21 min.", "HSE06 single point (14 atoms, 36 k-points, spin-polarised): 34 s on 16 vCPUs (AMD EPYC).", "HSE06 DFPT permittivity and Born charges with their ground state (14 atoms, 36 k-points, further k-points of its own for the field's response, spin-polarised): 2.9 min on 32 vCPUs (AMD EPYC).", "PBEsol+U single point, 4 runs (14 atoms, spin-polarised): from 8 s (24 k-points, light settings) to 20 s (48 k-points) on 4 vCPUs (AMD EPYC), summing to 51 s.", "PBEsol+U search for the lowest filling of the orbitals, 2 runs (14 atoms, 12 k-points, spin-polarised, light settings): 9 to 39 s each on 4 vCPUs (AMD EPYC).", "PBEsol+U relaxation, 2 runs (14 atoms, spin-polarised): 16 s (175 k-points, 2 steps) and 20 s (48 k-points, 10 steps) on 16 vCPUs (AMD EPYC).", "PBEsol+U single point with band energies, 3 runs (14 atoms, 175 k-points, spin-polarised): from 13 s (bands at 15 k-points) to 19 s (bands at 162 k-points) on 16 vCPUs (AMD EPYC), summing to 48 s.", "PBEsol+U DFPT Γ-point phonons, permittivity and Born charges with their ground state (14 atoms, 64 k-points, 64-point k-mesh for the field's response in a reduced basis, 288-point k-mesh for the sum of the electric susceptibility, spin-polarised): 14 min on 16 vCPUs (AMD EPYC).", "Together these used 14 vCPU-hours."]}}